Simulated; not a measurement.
{"series": "Capture at the (+2/+1) level of Ta on a cation's site, in several hosts", "what_changes": "the host", "about": "These values are gathered from the members' own records, and the series may have further members that aren't given here. A pair of members is compared in the methods that have both. The methods disagree on it if two put it in opposite orders, each by more than any stated margin, and it's otherwise too close to tell if one is within that margin. Signs are counted likewise. A percentage is null where the mean size is within the margin. Agreement between methods doesn't show that they're right.", "quantities": [{"quantity": "the level above the valence band, in eV", "methods_and_checks": ["DFT, in supercells of 120 to 224 sites, with the screened hybrid HSE06, r²SCAN with 1/ε∞ of exact exchange (DD-r²SCAN), the middle-range hybrid HISS and plain r²SCAN. Each has its own band edges and its own curves, along the line between the two charges' minima. A small v is a vacancy. HSE06's levels passed their lab check, missing 55 measured ones, mostly in Si, Ge and GaN, by 0.13 eV on average (10% of the gap), while HISS's and r²SCAN's failed it. HSE06's differences within a host missed by 0.14 eV, nearly their own mean size, its only three in oxides were about 0.4 eV too shallow, and no gate oxide or silicon nitride was checked."], "members": [{"member": "Ta_Ga in In₀.₅Ga₀.₅As, with In and Ga in alternate (001) planes (the real alloy is mostly random)", "HSE06": 0.13, "DD-r²SCAN": 0.13, "r²SCAN": 0.02}, {"member": "Ta_Ga in zinc-blende GaAs", "DD-r²SCAN": 0.16, "HISS": 0.13, "r²SCAN": 0.05}, {"member": "Ta_In in zinc-blende InP", "HSE06": 0.55, "r²SCAN": 0.4}, {"member": "Ta_Cd in zinc-blende CdTe", "HSE06": 0.48, "DD-r²SCAN": 0.52, "HISS": 0.47, "r²SCAN": 0.3}, {"member": "Ta_Ga in zinc-blende GaP", "HSE06": 0.31, "HISS": 0.34}, {"member": "Ta_Ga in wurtzite GaN", "note": "It's outside the gap in r²SCAN.", "HSE06": 2.96, "DD-r²SCAN": 3.16, "HISS": 3.25, "r²SCAN": 2.46}, {"member": "Ta_Ga in β-Ga₂O₃", "note": "It lies on site 2 of Ga's 2 kinds (6 O at a mean 2.00 Å in the crystal). It's outside the gap in r²SCAN.", "HSE06": 3.86, "DD-r²SCAN": 4.46, "HISS": 4.4, "r²SCAN": 3.05}, {"member": "Ta_Al in wurtzite AlN", "HSE06": 3.35, "DD-r²SCAN": 3.79, "HISS": 3.74, "r²SCAN": 2.85}, {"member": "Ta_Al in α-Al₂O₃", "HSE06": 4.42, "DD-r²SCAN": 5.31, "HISS": 4.92, "r²SCAN": 3.72}]}, {"quantity": "the mean of the two charges' relaxation energies, in eV", "methods_and_checks": ["DFT, in supercells of 120 to 224 sites, with the screened hybrid HSE06, r²SCAN with 1/ε∞ of exact exchange (DD-r²SCAN), the middle-range hybrid HISS and plain r²SCAN. Each has its own band edges and its own curves, along the line between the two charges' minima. A small v is a vacancy. These missed their lab check: 20 in HSE06, mostly in GaN, were too large by 0.17 eV on average (53% of their mean), as an offset and not a factor, though changes within a host were good to 28%."], "members": [{"member": "Ta_Ga in In₀.₅Ga₀.₅As, with In and Ga in alternate (001) planes (the real alloy is mostly random)", "HSE06": 0.13}, {"member": "Ta_Ga in zinc-blende GaAs"}, {"member": "Ta_In in zinc-blende InP", "HISS": 0.18, "r²SCAN": 0.13}, {"member": "Ta_Cd in zinc-blende CdTe", "HSE06": 0.25, "DD-r²SCAN": 0.25, "HISS": 0.29}, {"member": "Ta_Ga in zinc-blende GaP", "DD-r²SCAN": 0.13, "HISS": 0.16}, {"member": "Ta_Ga in wurtzite GaN", "note": "HSE06's and r²SCAN's rest on an extended curve.", "DD-r²SCAN": 0.67, "HISS": 0.73}, {"member": "Ta_Ga in β-Ga₂O₃", "note": "It lies on site 2 of Ga's 2 kinds (6 O at a mean 2.00 Å in the crystal). HSE06's and r²SCAN's rest on an extended curve.", "HSE06": 1.05, "DD-r²SCAN": 1.13, "HISS": 1.16}, {"member": "Ta_Al in wurtzite AlN", "HSE06": 0.83, "DD-r²SCAN": 0.88, "HISS": 0.91}, {"member": "Ta_Al in α-Al₂O₃", "HSE06": 1.22, "DD-r²SCAN": 1.3, "HISS": 1.29, "r²SCAN": 1.19}]}, {"quantity": "the classical barrier to capturing an electron, in eV, where the level is in the gap and the curves give one under 2.5", "methods_and_checks": ["DFT, in supercells of 120 to 224 sites, with the screened hybrid HSE06, r²SCAN with 1/ε∞ of exact exchange (DD-r²SCAN), the middle-range hybrid HISS and plain r²SCAN. Each has its own band edges and its own curves, along the line between the two charges' minima. A small v is a vacancy. These missed their lab check: half of 16 in HSE06 were 0.12 to 2.3 eV where the measured activation energy is under 0.09, so a high one doesn't show that the real capture is slow."], "members": [{"member": "Ta_Ga in In₀.₅Ga₀.₅As, with In and Ga in alternate (001) planes (the real alloy is mostly random)", "r²SCAN": 0.07}, {"member": "Ta_Ga in zinc-blende GaAs", "note": "HSE06's, DD-r²SCAN's and r²SCAN's rest on an extended curve."}, {"member": "Ta_In in zinc-blende InP", "note": "HSE06's, DD-r²SCAN's, HISS's and r²SCAN's rest on an extended curve."}, {"member": "Ta_Cd in zinc-blende CdTe"}, {"member": "Ta_Ga in zinc-blende GaP", "note": "HSE06's is over 2.5."}, {"member": "Ta_Ga in wurtzite GaN", "note": "HISS's rests on an extended curve.", "HSE06": 0.06, "DD-r²SCAN": 0.01, "HISS": 0.0}, {"member": "Ta_Ga in β-Ga₂O₃", "note": "It lies on site 2 of Ga's 2 kinds (6 O at a mean 2.00 Å in the crystal). HSE06's rests on an extended curve.", "DD-r²SCAN": 0.0, "HISS": 0.01}, {"member": "Ta_Al in wurtzite AlN", "note": "HSE06's, DD-r²SCAN's, HISS's and r²SCAN's rest on an extended curve."}, {"member": "Ta_Al in α-Al₂O₃", "note": "HSE06's, HISS's and r²SCAN's rest on an extended curve."}]}, {"quantity": "the classical barrier to capturing a hole, in eV, where the level is in the gap and the curves give one under 2.5", "methods_and_checks": ["DFT, in supercells of 120 to 224 sites, with the screened hybrid HSE06, r²SCAN with 1/ε∞ of exact exchange (DD-r²SCAN), the middle-range hybrid HISS and plain r²SCAN. Each has its own band edges and its own curves, along the line between the two charges' minima. A small v is a vacancy. These missed their lab check: half of 16 in HSE06 were 0.12 to 2.3 eV where the measured activation energy is under 0.09, so a high one doesn't show that the real capture is slow."], "members": [{"member": "Ta_Ga in In₀.₅Ga₀.₅As, with In and Ga in alternate (001) planes (the real alloy is mostly random)", "HSE06": 0.0, "DD-r²SCAN": 0.0, "HISS": 0.0, "r²SCAN": 0.02}, {"member": "Ta_Ga in zinc-blende GaAs", "HSE06": 0.0, "DD-r²SCAN": 0.01, "HISS": 0.0, "r²SCAN": 0.01}, {"member": "Ta_In in zinc-blende InP"}, {"member": "Ta_Cd in zinc-blende CdTe", "HSE06": 0.07, "DD-r²SCAN": 0.08, "HISS": 0.03, "r²SCAN": 0.01}, {"member": "Ta_Ga in zinc-blende GaP", "HSE06": 0.06, "DD-r²SCAN": 0.07, "HISS": 0.05, "r²SCAN": 0.0}, {"member": "Ta_Ga in wurtzite GaN"}, {"member": "Ta_Ga in β-Ga₂O₃", "note": "It lies on site 2 of Ga's 2 kinds (6 O at a mean 2.00 Å in the crystal)."}, {"member": "Ta_Al in wurtzite AlN"}, {"member": "Ta_Al in α-Al₂O₃"}]}]}